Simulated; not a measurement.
{"formula": "TlMnCr2O8", "space_group": "C2/m", "property": "magnetic ground state among collinear orders", "method": {"name": "r²SCAN+U (U = 1.7 eV on Mn and 1 eV on Cr)", "program": "dft", "known_error": "On oxides and halides with a U in our tests, it told rightly whether a magnet has a net moment or is an antiferromagnet in 158 of 184, missed measured ordered moments by 0.3 μB on average, and gave an order to 10 of 11 that really have none. Its competing phases and elements may have used any of our builds. Put on one zero, their energies agreed within 0.13 meV per atom in nine of ten, but about one magnetic run in fifty ended in another state."}, "notes": ["The moments are spins alone, and a site's is that within a sphere whose radius is about 0.4 of its atom's shortest bond.", "A label such as O3 counts that element's sites, in the structure's order.", "The values with spin–orbit coupling rest on a further run, with no atom moved and the spins started along c. All the others leave it out.", "In our tests on oxides, the gap in r²SCAN with a U missed measured ones by 0.5 eV on average, and was about as often too wide as too narrow."], "caution": "Some of these results are doubtful; see the notes after them.", "structure": {"cell": {"a": 8.92, "b": 5.428, "c": 7.77, "beta": 93.17}, "sites": [["Tl", "2a", 0, 0, 0], ["Mn", "2c", 0, 0, 0.5], ["Cr", "4i", 0.3771, 0, 0.6987], ["O", "4i", 0.2381, 0, 0.558], ["O", "4i", 0.3212, 0, 0.891], ["O", "8j", 0.0178, 0.2453, 0.3251]], "relaxed_in": "r²SCAN+U (U = 1.7 eV on Mn and 1 eV on Cr)", "starting_structure": "a calculated one from the Alexandria database"}, "values": {"magnetic_order": "antiferromagnetic", "kind_of_order_is_decided_in_this_method": true, "net_moment_μB_per_formula_unit": 0.0, "site_moments_μB": {"Mn": [3.29, -3.29], "Cr": [0.04, -0.04], "O3": [0.03, -0.03]}, "with_spin_orbit": {"sizes_of_spin_moments_μB": {"Mn": 3.29}}, "without_it_on_the_same_k_points": {"sizes_of_spin_moments_μB": {"Mn": 3.29}}, "list_of_orders": [{"order": "the ground state's order (spins opposed in half of the Mn–Mn pairs at 5.22 Å and none at 7.77 Å)", "energy_meV_per_magnetic_atom": -3.3}, {"order": "spins opposed in half of the Mn–Mn pairs at 5.22 Å and all at 7.77 Å", "energy_meV_per_magnetic_atom": -3.2}, {"order": "parallel spins", "energy_meV_per_magnetic_atom": 0}, {"order": "spins opposed in none of the Mn–Mn pairs at 5.22 Å and all at 7.77 Å", "energy_meV_per_magnetic_atom": 0.0}, {"order": "spins opposed in all of the Mn–Mn pairs at 5.22 Å and none at 7.77 Å", "energy_meV_per_magnetic_atom": 6.2}]}, "ground_state": {"method": "r²SCAN+U", "program": "dft", "energy_above_hull_meV_per_atom": 23}, "notes_on_the_results": {"notes": ["By their coarse meshes of k-points, the list's energies can be several meV off.", "Spins are opposed in half of the Mn–Mn pairs at 5.22 Å and in all at 5.43 Å. The spins form alternating (110) layers, 4.6 Å apart.", "This is the lowest state found from six collinear starts. The list's distances and energies, per Mn, are from rougher runs with fewer k-points, on the structure relaxed from parallel spins. With the two compared states relaxed and with the full k-points, this state lies 3.4 meV per Mn below parallel spins. The list leaves out further states, from +6.2 up.", "The electrons with a U may settle in several states, and this is the lowest that a search found in this cell."]}}